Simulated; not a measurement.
{"formula": "Sr3Ag7Ge4", "space_group": "C2/m", "property": "relaxed structure and formation energy", "method": {"name": "r²SCAN", "program": "dft", "known_error": "On alloys and other crystals with few anions or none in our tests, it missed measured formation enthalpies by 0.05 eV per atom and volumes by 1.5% on average. Its competing phases and elements may have used any of our builds. Put on one zero, their energies agreed within 0.13 meV per atom in nine of ten, but about one magnetic run in fifty ended in another state."}, "notes": ["A learned potential took the relaxation's first steps, and DFT finished it. No distortion of lower symmetry was looked for, except any that an order of spins or orbitals brings, so the crystal may be unstable against one.", "The hull is built from a list of measured and predicted phases of these elements, in the same method. Most of those were relaxed by a learned potential and then loosely by DFT, which in a few left the potential's cell as it was.", "In our tests the cohesive energies of 22 transition metals missed by 0.4 eV per atom on average, and a compound carries its elements' errors in proportion.", "The states at the Fermi level are averaged over about 0.1 eV.", "A label such as Sr1 counts that element's sites, in the structure's order.", "The formation energy is relative to fcc Sr (ferromagnetic in r²SCAN, unlike the real metal; the moments lower that metal by about 8 meV per Sr atom), fcc Ag and diamond Ge.", "Our list of phases has no other structure of this formula, so none was compared."], "values": {"formation_energy_eV_per_atom": -0.281, "energy_above_hull_meV_per_atom": 88, "cohesive_energy_eV_per_atom": 3.21, "band_gap_eV": 0.0, "states_at_fermi_level_per_eV_per_atom": 0.35, "unenhanced_sommerfeld_coefficient_mJ_per_K2_per_mol_of_atoms": 0.83, "density_g_per_cm3": 7.14, "volume_Å3_per_atom": 21.74, "magnetic_order": "none", "dimensions_of_bonding": 3, "is_polar": false, "nearest_neighbours_Å": {"Ag–Ge": 2.64, "Sr–Ge": 3.21}, "neighbours": {"Sr1": "6 Ge (2 at 3.24 and 4 at 3.47 Å) and 10 Ag (2 at 3.24, 4 at 3.54 and 4 at 3.67 Å)", "Sr2": "4 Ge (2 at 3.21 and 2 at 3.27 Å) and 10 Ag at 3.23 to 3.47 Å [1 more Ge at 3.68 Å]", "Ag1": "2 Ge at 2.65 Å (180° apart), 6 Ag (2 at 3.07 and 4 at 3.17 Å) and 4 Sr at 3.45 Å", "Ag2": "3 Ge (2 at 2.64 and 1 at 2.76 Å), 3 Ag (2 at 2.96 and 1 at 3.07 Å) and 4 Sr (1 at 3.24, 2 at 3.33 and 1 at 3.42 Å)", "Ag3": "4 Ge (2 at 2.75, 1 at 2.77 and 1 at 2.82 Å), 1 Ag at 2.80 Å and 5 Sr (2 at 3.23, 1 at 3.43 and 2 at 3.67 Å) [2 more Ag at 3.52 Å]", "Ag4": "3 Ge (1 at 2.67 and 2 at 2.82 Å), 5 Ag (1 at 2.80, 2 at 2.96 and 2 at 3.17 Å) and 4 Sr (1 at 3.36, 1 at 3.47 and 2 at 3.54 Å)", "Ge1": "6 Ag (1 at 2.65, 2 at 2.75 and 3 at 2.82 Å) and 3 Sr (1 at 3.24 and 2 at 3.27 Å) [1 more Sr at 3.83 Å]", "Ge2": "5 Ag at 2.64 to 2.77 Å and 4 Sr (2 at 3.21 and 2 at 3.47 Å) [1 more Sr at 3.68 Å]"}, "shortest_distances_of_other_pairs_Å": {"Ge–Ge": 3.97}, "lowest_mixture_of_other_formulas": [{"formula": "Sr2AgGe3", "space_group": "Fmmm", "share_of_atoms": 0.571, "formation_energy_eV_per_atom": -0.6, "structure_is_from": "OQMD"}, {"formula": "Ag", "share_of_atoms": 0.286}, {"formula": "SrAg5", "space_group": "P6/mmm", "share_of_atoms": 0.143, "formation_energy_eV_per_atom": -0.181, "structure_is_from": "the Materials Project"}], "energy_above_that_mixture_meV_per_atom": 88}, "structure": {"cell": {"a": 16.825, "b": 4.533, "c": 9.866, "beta": 126.01}, "sites": [["Sr", "2a", 0, 0, 0], ["Sr", "4i", 0.3087, 0, 0.3088], ["Ag", "2c", 0, 0, 0.5], ["Ag", "4i", 0.1444, 0, 0.4056], ["Ag", "4i", 0.3196, 0, 0.9724], ["Ag", "4i", 0.4948, 0, 0.719], ["Ge", "4i", 0.1174, 0, 0.8325], ["Ge", "4i", 0.3306, 0, 0.7029]], "relaxed_in": "r²SCAN", "before_relaxation": {"source": "a calculated one from the Alexandria database", "space_group": "C2/m", "cell": {"a": 16.91, "b": 4.556, "c": 10.012, "beta": 125.92}, "sites": [["Sr", "2a", 0, 0, 0], ["Sr", "4i", 0.3117, 0, 0.3127], ["Ag", "2c", 0, 0, 0.5], ["Ag", "4i", 0.1449, 0, 0.4057], ["Ag", "4i", 0.3163, 0, 0.9709], ["Ag", "4i", 0.4951, 0, 0.7232], ["Ge", "4i", 0.1151, 0, 0.8302], ["Ge", "4i", 0.3285, 0, 0.7036]]}}, "notes_on_the_results": {"notes": ["No lower state came from starting with parallel or opposed spins."]}, "run_times": {"relaxation_and_ground_state": ["The learned potential PET-MAD, first guess at the structure, which DFT may not use (14 atoms): 14 s on 4 vCPUs (AMD EPYC).", "r²SCAN single point (14 atoms, 40 k-points, spin-polarised): 26 s on 4 vCPUs (AMD EPYC).", "r²SCAN single point, 12 runs: from 9 s (14 atoms, 144 k-points, light settings) to 49 s (28 atoms, 72 k-points, spin-polarised, light settings) on 16 vCPUs (AMD EPYC), summing to 3.9 min.", "r²SCAN relaxation (14 atoms, 135 k-points, 5 steps): 27 s on 16 vCPUs (Intel Xeon).", "r²SCAN single point with band energies (14 atoms, 144 k-points, bands at 218 k-points): 43 s on 16 vCPUs (Intel Xeon).", "Together these used 83 vCPU-minutes."]}}